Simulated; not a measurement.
{"formula": "BiN2F5", "space_group": "Immm", "property": "refractive index and optical absorption", "method": {"name": "r²SCAN+rVV10 by independent particles, moved to HSE06's gap, without excitons, local fields, phonons or spin–orbit coupling", "program": "dft", "known_error": "In our tests on 54 crystals with direct gaps over 1.2 eV, it missed the refractive index measured below the gap by 3% on average, while Abbe numbers were about a quarter too high, and absorption near the edge was often only half the measured."}, "notes": ["Local fields would lower the index and the absorption most for light polarised perpendicular to its chains. If p, d or f levels of Bi form a band edge, spin–orbit coupling mixes them, which can brighten a weak or forbidden transition, though not one that parity forbids, and can shrink the spread between polarisations.", "The onsets rest on HSE06's gap, which is too narrow in such halides, and leave out excitons, which lower a real edge and so take back part of that error. In our tests on five, that gap lay from 1.5 eV under the measured edge of absorption to 0.3 above it."], "caution": "The crystal's structure or ground state is in some doubt; see the notes after the results.", "structure": {"cell": {"a": 4.274, "b": 7.269, "c": 8.795}, "sites": [["Bi", "2a", 0, 0, 0], ["N", "4h", 0, 0.0752, 0.5], ["F", "2b", 0, 0.5, 0.5], ["F", "8l", 0, 0.1897, 0.1587]], "relaxed_in": "r²SCAN+rVV10", "starting_structure": "a calculated one from the Alexandria database"}, "values": {"refractive_index_at_long_wavelengths": 1.52, "electronic_permittivity": 2.3, "refractive_index_at_589_nm": 1.54, "refractive_index_at_589_nm_by_polarisation": {"along a": 1.45, "along b": 1.61, "along c": 1.55}, "birefringence_at_long_wavelengths": 0.147, "birefringence_at_589_nm": 0.155, "abbe_number": 35, "onset_of_direct_absorption_at_1_per_μm_eV": 4.77, "onset_above_band_gap_eV": 0.35, "onset_of_direct_absorption_at_10_per_μm_eV": 5.17, "direct_absorption_at_589_nm_per_μm": 0, "efficiency_of_an_ideal_solar_cell_0.5_μm_thick_by_direct_absorption_percent": 0.0}, "ground_state": {"method": "r²SCAN+rVV10", "program": "dft", "energy_above_hull_meV_per_atom": 62, "magnetic_order": "none"}, "notes_on_the_results": {"notes": ["Every transition is moved up by 1.45 eV, which makes the least direct gap 4.62 eV, as in HSE06. The band gap in HSE06 is 4.42 eV, and without phonons nothing is absorbed between the two.", "The transition across r²SCAN+rVV10's least direct gap, at Γ, is forbidden or nearly so: its Kane energy 2|p|²/m is under 0.01 eV. The first transition at that point whose mean Kane energy is 1 eV or more lies 1.57 eV higher.", "Some polarisation reaches 1 per μm at 4.76 eV, and at 4.84 eV all of them do, a spread of 0.08 eV. By axis, it is first reached at 4.84 eV along a, 4.76 eV along b and 4.77 eV along c.", "Up to 12 eV, the mean ε₂, smoothed by 0.1 eV, has 5 peaks, of which the lowest in energy and the most prominent are 1.0 at 5.4 eV, 1.3 at 6.5 eV, 3.5 at 8.1 eV and 5.2 at 11.9 eV.", "The remaining notes are on the crystal's structure and ground state.", "The crystal's relaxation began in space group P-1 with 8 atoms in the primitive cell, and ended within 0.03 Å of the higher symmetry of space group Immm.", "Spin–orbit coupling narrows the gap in r²SCAN+rVV10 little, if at all. In our tests on such compounds of Pb, Bi or Po, that gap was typically 20 to 30% narrower than HSE06's, which may itself be too wide."]}, "run_times": {"this_property": ["HSE06 single point with band energies (8 atoms, 45 k-points, bands at 7 k-points): 12 s on 16 vCPUs (AMD EPYC).", "r²SCAN+rVV10 single point with independent-particle optics (8 atoms, 144 k-points, 59 bands, k·p interpolation between the k-points): 23 s on 4 vCPUs (AMD EPYC).", "r²SCAN+rVV10 single point with independent-particle optics (8 atoms, 144 k-points, 1 k-point for the optics, 15 empty bands): 15 s on 4 vCPUs (AMD EPYC).", "Together these used 5.7 vCPU-minutes."]}}